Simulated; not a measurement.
{"formula": "Ba2Cu3ScO6", "space_group": "P4/mmm", "property": "orbital make-up of the electronic states", "method": {"name": "r²SCAN+U (U = 3 eV on Cu), with Löwdin's projections of the states", "program": "our DFT code", "known_error": "In our tests on eleven compounds of Cr to Ni, VASP's U, which acts on other orbitals than our DFT code's, gave the d states 1 to 9 points more of the valence edge, in one made the lowest empty state another band's, and moved the d states' centre up by up to 0.4 eV and the anion's p down by up to 0.6 in the five where those were compared, while another choice of orbitals often changes a share by 10 to 60% of itself."}, "notes": ["Our DFT code projects the states on free atoms' orbitals, made orthogonal by Löwdin's method, and our own script averages over energy, so counts and shares are approximate.", "A shell's centre is the mean energy of the middle 80% of its filled states, over all its element's atoms, and its marks are the means around their 10% and 90% points. Its count includes its share of the bonds, so a formally empty shell has one too.", "What a shell has below the lowest energy that is counted, as in the 2s bands of N, O and F, is left out, so its count can be short.", "Energies are from the valence-band top, and states are counted down to −12 eV, or −17 for Ba 5p. A shell may have gaps between its marks, so its centre is a mean and needn't be a level. Weight in a distant band can pull a mark far out, and the centre too.", "The U lowers the filled states of the shell that it acts on and raises the empty ones, so these figures depend on its size.", "The shares of the highest filled and the lowest empty state are means over any states that are degenerate with them. Those within 0.3 eV can differ, since a flatter band nearby can outweigh that state.", "The rest of the states lies in shells that aren't named, such as most elements' outer s, or in no orbital, as between the atoms. Most metals' empty p shells aren't projected on, so their neighbours' counts and shares take in part of that weight.", "The empty d shell of Ba is projected on for the shares, and not for the counts.", "The d shells of Ba and Sc are wide enough to take in part of the neighbours' states, so their weight in the filled states can be too high.", "These states are calculated without spin–orbit coupling, which would split Ba 5p.", "The remaining notes are on the crystal's structure and ground state.", "In our tests on ten oxides and oxychlorides of divalent Cu, the gap in r²SCAN with a U missed measured ones by 0.4 eV on average, and was from 1.0 too narrow to 0.4 too wide.", "r²SCAN+U can choose the wrong magnetic order, or give one to a crystal that really has none."], "caution": "The crystal's structure or ground state is in some doubt; see the notes after the results.", "values": {"filled_shells": {"Ba 5p": {"electrons_per_atom": 5.9, "centre_eV": -11.44, "lower_mark_eV": -11.8, "upper_mark_eV": -10.4}, "Cu 3d": {"electrons_per_atom": 9.3, "centre_eV": -3.47, "lower_mark_eV": -5.7, "upper_mark_eV": -1.3}, "Sc 3d": {"electrons_per_atom": 1.1, "centre_eV": -3.48, "lower_mark_eV": -6.0, "upper_mark_eV": -1.7}, "O 2p": {"electrons_per_atom": 5.2, "centre_eV": -2.84, "lower_mark_eV": -5.8, "upper_mark_eV": -0.8}}, "shares_within_0.3_eV_of_the_valence_band_top_percent": {"O 2p": 63, "Cu 3d": 30, "Ba 5d": 3, "the rest": 4}, "shares_within_0.3_eV_of_the_conduction_band_bottom_percent": {"Cu 3d": 66, "O 2p": 19, "Sc 3d": 1, "the rest": 14}, "shares_of_the_highest_filled_state_percent": {"O 2p": 66, "Cu 3d": 28, "Ba 5d": 2, "the rest": 5}, "shares_of_the_lowest_empty_state_percent": {"Cu 3d": 68, "O 2p": 15, "Sc 3d": 1, "the rest": 16}}, "structure": {"cell": {"a": 3.794, "c": 11.856}, "sites": [["Ba", "2g", 0, 0, 0.1986], ["Cu", "1c", 0.5, 0.5, 0], ["Cu", "2h", 0.5, 0.5, 0.373], ["Sc", "1b", 0, 0, 0.5], ["O", "2h", 0.5, 0.5, 0.1529], ["O", "4i", 0, 0.5, 0.3886]], "relaxed_in": "r²SCAN+U (U = 3 eV on Cu)", "starting_structure": "a calculated one from the Alexandria database"}, "ground_state": {"method": "r²SCAN+U", "program": "our DFT code", "energy_above_hull_meV_per_atom": 64, "magnetic_order": "antiferromagnetic"}, "notes_on_the_results": {"notes": ["The highest energy at which Ba 5p holds most of the states is −10.89 eV, and the next band begins 3.40 eV above that.", "The remaining notes are on the crystal's structure and ground state.", "The electrons with a U may settle in several states, and this is the lowest that a search found in this cell."]}, "run_times": {"this_property": ["Our DFT code, r²SCAN+U single point with density of states, 2 runs (24 atoms, 75 k-points, 605-point k-mesh for the density of states, spin-polarised): 52 to 56 s each on 16 vCPUs (Intel Xeon).", "Of these, the runs added for the analysis of the shells (methods run: r²SCAN+U) used 15 vCPU-minutes.", "Of these, the runs added for the analysis of the band edges (methods run: r²SCAN+U) used 14 vCPU-minutes.", "A calculation may also rest on runs that weren't added for it."]}}